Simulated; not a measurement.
{"formula": "Sr3ScTi2O9", "space_group": "P-3m1", "property": "electric field gradients and quadrupole couplings", "method": {"name": "r²SCAN", "program": "dft", "known_error": "In our tests on 74 crystals, none a known magnet or with a U, 83 quadrupole couplings lay typically 10% from the measured ones, but small ones can be far off, and in four salts with nearly degenerate d orbitals Fe's Mössbauer splittings were mostly 1.6 to 3 times too large."}, "notes": ["The gradients are for atoms at rest. Vzz is the tensor's principal value of largest size. A coupling is the size of eQVzz/h, for the isotope's tabulated quadrupole moment Q (Stone, IAEA, INDC(NDS)-0833, 2021). A site's number counts its element's sites in the structure's order.", "The gradients are those of the magnetic state, whose order, uneven filling of the orbitals or slight distortion can give a site a gradient or an asymmetry that the structure's symmetry forbids. Where it makes a site's atoms differ, the largest is given. An NQR line leaves out the hyperfine field of that order, which would split it.", "The remaining notes are on the crystal's structure and ground state.", "r²SCAN can give a metal moments that are too large, or that the real one lacks, and can choose the wrong order."], "caution": "Some of these results are doubtful; see the notes after them.", "structure": {"cell": {"a": 5.615, "c": 6.89}, "sites": [["Sr", "1a", 0, 0, 0], ["Sr", "2d", "1/3", "2/3", 0.3293], ["Sc", "1b", 0, 0, 0.5], ["Ti", "2d", "1/3", "2/3", 0.8314], ["O", "3e", 0.5, 0, 0], ["O", "6i", 0.1716, 0.8284, 0.6752]], "relaxed_in": "r²SCAN", "starting_structure": "a calculated one from the Alexandria database"}, "values": {"sites": {"Sr1": {"Vzz_1e21_V_per_m2": -0.05, "asymmetry": 0.0, "isotope": "87Sr", "quadrupole_coupling_size_MHz": 0.358, "highest_NQR_line_MHz": 0.06}, "Sr2": {"Vzz_1e21_V_per_m2": 0.16, "asymmetry": 0.0, "isotope": "87Sr", "quadrupole_coupling_size_MHz": 1.16, "highest_NQR_line_MHz": 0.193}, "Sc": {"Vzz_1e21_V_per_m2": -0.5, "asymmetry": 0.0, "Vzz_axis": "along c", "isotope": "45Sc", "quadrupole_coupling_size_MHz": 2.64, "highest_NQR_line_MHz": 0.565}, "Ti": {"Vzz_1e21_V_per_m2": 0.28, "asymmetry": 0.0, "isotope": "49Ti", "quadrupole_coupling_size_MHz": 1.65, "highest_NQR_line_MHz": 0.354}, "O1": {"Vzz_1e21_V_per_m2": -0.88, "asymmetry": 0.01, "isotope": "17O", "quadrupole_coupling_size_MHz": 0.542, "highest_NQR_line_MHz": 0.163}, "O2": {"Vzz_1e21_V_per_m2": -1.73, "asymmetry": 0.04, "isotope": "17O", "quadrupole_coupling_size_MHz": 1.07, "highest_NQR_line_MHz": 0.321}}}, "ground_state": {"method": "r²SCAN", "program": "dft", "energy_above_hull_meV_per_atom": 38, "magnetic_order": "ferromagnetic", "kind_of_order_is_decided_in_this_method": false}, "notes_on_the_results": {"notes": ["At Sr1, Sr2, Ti, O1 and O2, a coarser mesh of k-points may change the gradient by up to a quarter, or by 0.04 × 10²¹ V/m² where it is small.", "The remaining notes are on the crystal's structure and ground state.", "The magnetic order is undecided, since the lowest states are too close to rank with confidence.", "The ground state's Fermi level lies about 0.3 eV below a gap of about 2.8 eV, with 1 hole between them for every 15 atoms. The crystal's carriers and moments are those of holes in its anions' p bands. A functional without exact exchange spreads such holes too far, and so can a hybrid on the same symmetric structure. A real crystal would probably trap them, on single anions or in bonds between two, and not be a magnetic metal."]}, "run_times": {"this_property": ["r²SCAN single point with electric field gradients, 2 runs (15 atoms, spin-polarised): 22 s (525 k-points) and 52 s (1,152 k-points) on 16 vCPUs (AMD EPYC)."]}}